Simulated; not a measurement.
{"formula": "PtC6N4H12Cl2", "space_group": "P-1", "property": "spin–orbit splittings at the band edges", "method": {"name": "r²SCAN with spin–orbit coupling", "program": "dft", "known_error": "In our tests on 11 semiconductors with no atom heavier than tellurium, r²SCAN's split-off energies were typically 5% under the measured ones (in Carrier and Wei, arXiv:cond-mat/0403409), while its gaps are usually too narrow, and its spin splittings have had only one test against measurement (Sakano et al., arXiv:1205.3005)."}, "notes": ["The bands, and so the gap, were made self-consistent with spin–orbit coupling, with no atom moved.", "The crystal has an inversion, which with time reversal keeps every level twofold, so no band's spins are split.", "Coordinates of k are in the reciprocal axes of the conventional cell.", "The remaining notes are on the crystal's structure and ground state.", "In a crystal of molecules, the gap in r²SCAN+rVV10 was typically 35 to 45% narrower than by G₀W₀ in our tests."], "structure": {"cell": {"a": 5.398, "b": 7.2, "c": 7.605, "alpha": 115.34, "beta": 91.81, "gamma": 93.73}, "sites": [["Pt", "1a", 0, 0, 0], ["C", "2i", 0.3111, 0.1831, 0.7674], ["C", "2i", 0.3111, 0.2122, 0.4682], ["C", "2i", 0.3283, 0.6331, 0.281], ["N", "2i", 0.189, 0.1299, 0.8632], ["N", "2i", 0.4391, 0.2324, 0.6497], ["H", "2i", 0.2238, 0.3527, 0.4908], ["H", "2i", 0.2417, 0.6498, 0.1579], ["H", "2i", 0.1699, 0.0823, 0.417], ["H", "2i", 0.2059, 0.6799, 0.4013], ["H", "2i", 0.3642, 0.4723, 0.2367], ["H", "2i", 0.448, 0.1833, 0.359], ["Cl", "2i", 0.1844, 0.6995, 0.8286]], "relaxed_in": "r²SCAN+rVV10", "starting_structure": "a measured one from the Crystallography Open Database"}, "values": {"r²SCAN_gap_without_the_coupling_eV": 3.09, "r²SCAN_gap_with_the_coupling_eV": 3.0, "valence_top_at": "zone-boundary point k = (0, 0, 0.5)", "conduction_bottom_at": "near k = (0.38, −0.48, 0.29)", "valence_spin_splitting_meV": 0, "valence_spin_splitting_coefficient_α_eV_Å": 0, "conduction_spin_splitting_meV": 0, "conduction_spin_splitting_coefficient_α_eV_Å": 0}, "ground_state": {"method": "r²SCAN+rVV10", "program": "dft", "energy_above_hull_meV_per_atom": 294, "magnetic_order": "none"}, "notes_on_the_results": {"notes": ["Without the coupling, neither edge is a threefold level that lies clear of the other bands, so no split-off energy is given."]}, "run_times": {"this_property": ["r²SCAN single point, 2 runs (25 atoms): 13 s (45 k-points) and 18 s (140 k-points) on 4 vCPUs.", "r²SCAN single point with band energies, 2 runs (25 atoms, 45 k-points): 13 s (bands at 151 k-points) and 40 s (bands at 89 k-points) on 4 vCPUs (AMD EPYC).", "r²SCAN+SOC single point with band energies (25 atoms, 45 k-points, with a search for the band edges over many further k-points): 16 s on 16 vCPUs (Intel Xeon).", "Together these used 9.9 vCPU-minutes."]}}